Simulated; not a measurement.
{"formula": "Sc7Sn", "space_group": "Fm-3m", "property": "Bader charges", "method": {"name": "r²SCAN, with Bader's analysis of the density", "program": "our DFT code", "known_error": "In our tests on over 100 crystals, our DFT code's and VASP's mean charges of an element differed by 0.01 e in the median, and by about 0.3 e at most, in perchlorates, where our DFT code's match a calculation with all the electrons."}, "notes": ["A Bader charge is not an oxidation state: in a salt it's usually smaller, and in an alloy it also counts how the atoms share the space.", "Our own script averages the atoms' charges, and gives any maximum of the density on a bond between two like atoms of a non-metal or metalloid to those atoms.", "Electrons between the atoms, as in an electride, count as an atom's unless the density has a maximum there.", "The values leave out spin–orbit coupling.", "The remaining notes are on the crystal's structure and ground state.", "r²SCAN can give a metal moments that are too large, or that the real one lacks, and can choose the wrong order."], "caution": "Some of these results are doubtful; see the notes after them.", "values": {"mean_charges_e": {"Sc": null, "Sn": -2.4}, "mean_basin_volumes_Å3": {"Sc": 19.7, "Sn": 42.5}, "electrons_outside_the_atoms_per_formula_unit": null}, "structure": {"cell": {"a": 9.171}, "sites": [["Sc", "4a", 0, 0, 0], ["Sc", "24d", 0, 0.25, 0.25], ["Sn", "4b", 0.5, 0.5, 0.5]], "relaxed_in": "r²SCAN", "starting_structure": "a calculated one from the Alexandria database"}, "ground_state": {"method": "r²SCAN", "program": "our DFT code", "energy_above_hull_meV_per_atom": 96, "magnetic_order": "antiferromagnetic", "kind_of_order_is_decided_in_this_method": false}, "notes_on_the_results": {"notes": ["The density has maxima away from the nuclei, whose 1.53 electrons per formula unit belong to no atom.", "Some are so faint that a small change of the density could remove them. Sc has +0.56 e with them and about +0.34 without, so its charge is not settled.", "The basins leave out 6% of the cell, where the density is under 0.001 electrons per bohr³ or belongs to no atom.", "The remaining notes are on the crystal's structure and ground state.", "The magnetic order is undecided, since the lowest states are too close to rank with confidence."]}, "run_times": {"this_property": ["Our DFT code, r²SCAN single point with Bader charges (16 atoms, 256 k-points, spin-polarised): 48 s on 16 vCPUs (AMD EPYC)."]}}